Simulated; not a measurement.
{"material": "VSb₂ on AlN(0001)", "family": "contacts to nitride semiconductors", "design": {"semiconductor": "AlN", "face": "(0001)", "contact": "VSb2"}, "name": "VSb₂ on AlN(0001)", "semiconductor": "AlN", "semiconductor_face": "(0001)", "contact": "VSb2", "contact_structure": "relaxed from COD 8100157", "contact_space_group": "I4/mcm", "spin": "none, so any magnetic order is left out", "terminating_element": null, "segregated_element": null, "method": "Periodic cells of alternating semiconductor and contact, each with two interfaces and its own orientation of the contact, which takes the strain. The learned potential PET-MAD chose each cell's endings and arrangement. Our DFT code then relaxed all but the semiconductor's middle in r²SCAN (PAW, 480 eV). A barrier joins r²SCAN's Fermi level to the bulk's HSE06 band edges through the electrostatic potential in that middle, with spin–orbit coupling in the valence edge. It is the named face's, and the interface energy is the mean of that face's and the opposite one's. The interface energy is against the bulk semiconductor and the strained contact, whose strain energy is the learned potential's, at the chemical potentials given, which are in the middle of any range that is left free, and against the pure element for any added atoms. That with no reservoir has each cell at the potentials that favour it least, of those that the two crystals allow. A relaxation has settled once its forces are under 0.12 eV/Å and the next step promises under 0.03 eV, or once they are under 0.35 eV/Å and two steps have gained under 0.03 eV.", "check_against_measurements": {"summary": "This method failed its comparison with measurements on such contacts. Against published electron barriers of 13 contacts on GaN and AlN, it was 1.16 eV off (root mean square), though studies of n-type and p-type layers differ by more than that among themselves. Within one study, the difference between two contacts was 1.00 eV off, which is worse than the 0.42 eV of predicting none. AlGaN₂, BN, most compounds and interface energies are unchecked. That comparison came before the search was made to favour stoichiometric faces, and a rerun of most of its cases was still worse than predicting none. The calculated gaps of GaN and AlN are 3.15 and 5.61 eV, against a measured 3.43 (Liu et al., MRS Proceedings) and 6.02 (Physical Review B 82, 075208, 2010). So these values are this method's, and aren't known to be a real contact's.", "properties": {}}, "notes": ["on this polar face the barrier is rough, as the potential's slope in the semiconductor's middle is followed in a straight line to the face", "every interface is clean and at 0 K; the search lets the outer 3 to 4 Å of each crystal mix, which for a reactive metal can take up most or all of the contact, as that may be only 11 Å thick", "the search is short and can miss the lowest arrangement, and the barriers have no image lowering or band bending", "the k-mesh is shifted to leave out the zone's centre, so states at a band's very edge aren't sampled; a negative barrier means that the Fermi level lies in the band, and its size is rough", "VASP supplied the band edges' small steps from the k-mesh to the true extrema, and the spin–orbit shift", "in choosing the cells, any more or less N than a stoichiometric face has was priced at whichever end of the semiconductor's range of chemical potentials favours it least", "the search could add or remove outer atoms, so the element that meets the contact needn't be the one that usually ends this face"], "electron_barrier_eV": 1.87, "hole_barrier_eV": 3.74, "hse06_band_gap_eV": 5.61, "interface_energy_J_per_m2": 2.03, "interface_energy_with_no_reservoir_J_per_m2": 2.05, "values_are": "means over the cells", "cells_without_a_result": 0, "barrier_standard_error_eV": 0.16, "barrier_standard_error_is": "from the 0.27 eV by which such a contact's cells usually scatter", "chemical_potentials_against_the_elements_eV": {"Al": -1.63, "N": -1.63, "V": -0.09, "Sb": -0.04}, "cells": [{"contact_face": "(110)", "contact_strains_percent": [0.3, -3.5], "area_angstrom2": 25.1, "formula": "Al27N27Sb11V7", "electron_barrier_eV": 1.78, "hole_barrier_eV": 3.83, "interface_energy_J_per_m2": 1.88, "rough_electron_barrier_at_the_opposite_face_eV": 2.26, "k_mesh": [6, 6, 1], "largest_force_eV_per_angstrom": 0.098, "relaxation_settled": true, "thickest_mixed_layer_angstrom": 0.0, "contact_atoms": 18, "contact_atoms_over_3.6_angstrom_from_the_semiconductors": 12, "structure_from_the_learned_potential": {"lattice_angstrom": [[0.0, 5.38, 0.0], [-4.659, -2.69, 0.0], [-0.888, 0.211, 36.426]], "species": ["Sb", "Sb", "Sb", "V", "V", "V", "N", "N", "N", "Al", "Al", "Al", "N", "N", "N", "Al", "Al", "Al", "N", "N", "N", "Al", "Al", "Al", "N", "N", "N", "Al", "Al", "Al", "N", "N", "N", "Al", "Al", "Al", "N", "N", "N", "Al", "Al", "Al", "N", "N", "N", "Al", "Al", "Al", "N", "N", "N", "Al", "Al", "Al", "N", "N", "N", "Al", "Al", "Al", "Sb", "Sb", "Sb", "V", "V", "Sb", "Sb", "Sb", "Sb", "V", "V", "Sb"], "cartesian_positions_angstrom": [[-0.678, 1.304, -14.476], [-2.25, 4.033, -14.334], [-3.829, 1.364, -12.925], [-3.889, -1.312, -12.156], [-1.406, 2.54, -12.126], [-1.481, 0.129, -12.112], [-3.062, -0.089, -10.352], [-0.058, 0.06, -10.346], [-1.555, 2.7, -10.192], [-3.141, 1.769, -9.75], [-0.0, 1.803, -9.622], [-1.547, 4.471, -9.607], [-3.12, 1.783, -7.841], [-4.65, -0.894, -7.766], [-1.546, -0.891, -7.756], [-1.565, 2.68, -7.176], [-4.648, 2.686, -7.159], [-3.105, 0.009, -7.158], [-3.105, 0.004, -5.28], [0.005, -0.002, -5.28], [-1.559, 2.684, -5.292], [-0.001, 1.794, -4.674], [-1.553, 4.48, -4.675], [-3.106, 1.793, -4.664], [0.0, 1.793, -2.781], [-1.553, 4.483, -2.781], [-3.106, 1.793, -2.781], [-3.106, 0.0, -2.193], [0.0, 0.0, -2.193], [-1.553, 2.69, -2.193], [-3.106, 0.0, -0.294], [0.0, 0.0, -0.294], [-1.553, 2.69, -0.294], [0.0, 1.793, 0.294], [-1.553, 4.483, 0.294], [-3.106, 1.793, 0.294], [0.0, 1.793, 2.193], [-1.553, 4.483, 2.193], [-3.106, 1.793, 2.193], [-3.106, 0.0, 2.781], [0.0, 0.0, 2.781], [-1.553, 2.69, 2.781], [-3.106, -0.0, 4.702], [0.0, -0.0, 4.694], [-1.553, 2.69, 4.701], [-0.0, 1.789, 5.254], [-1.55, 4.485, 5.253], [-3.109, 1.795, 5.254], [-4.658, -0.906, 7.184], [-1.548, -0.89, 7.184], [-3.109, 1.8, 7.185], [-1.548, 2.693, 7.708], [-3.109, 0.003, 7.706], [-4.658, 2.686, 7.742], [-1.536, 2.696, 9.635], [-3.12, 0.006, 9.631], [-4.659, 2.67, 9.732], [-1.587, -0.908, 10.22], [-3.073, 1.781, 10.217], [0.001, 1.789, 10.218], [-1.672, 1.515, 12.7], [-3.036, -1.172, 12.698], [-4.693, 1.545, 13.958], [-2.365, 2.883, 15.056], [-2.37, 0.196, 15.057], [-4.692, -1.148, 15.846], [-3.233, 1.54, 17.359], [-1.488, 4.228, 17.346], [-4.704, -1.148, 18.792], [-2.373, 0.162, 19.707], [-2.373, 2.904, 19.7], [-4.688, 1.543, 20.568]]}, "structure_relaxed_in_r2scan": {"lattice_angstrom": [[0.0, 5.38, 0.0], [-4.659, -2.69, 0.0], [-0.895, 0.121, 36.393]], "species": ["Sb", "Sb", "Sb", "V", "V", "V", "N", "N", "N", "Al", "Al", "Al", "N", "N", "N", "Al", "Al", "Al", "N", "N", "N", "Al", "Al", "Al", "N", "N", "N", "Al", "Al", "Al", "N", "N", "N", "Al", "Al", "Al", "N", "N", "N", "Al", "Al", "Al", "N", "N", "N", "Al", "Al", "Al", "N", "N", "N", "Al", "Al", "Al", "N", "N", "N", "Al", "Al", "Al", "Sb", "Sb", "Sb", "V", "V", "Sb", "Sb", "Sb", "Sb", "V", "V", "Sb"], "cartesian_positions_angstrom": [[-0.659, 1.349, -14.414], [-2.248, 4.077, -14.321], [-3.821, 1.405, -12.872], [-3.844, -1.274, -12.117], [-1.402, 2.604, -12.09], [-1.495, 0.136, -12.095], [-3.063, -0.08, -10.308], [-0.053, 0.062, -10.309], [-1.558, 2.702, -10.13], [-3.142, 1.772, -9.757], [-0.002, 1.809, -9.62], [-1.544, 4.478, -9.604], [-3.125, 1.78, -7.804], [-4.649, -0.896, -7.735], [-1.546, -0.887, -7.725], [-1.568, 2.68, -7.19], [-4.647, 2.687, -7.16], [-3.106, 0.01, -7.16], [-3.104, 0.004, -5.262], [0.005, 0.0, -5.262], [-1.56, 2.684, -5.278], [-0.002, 1.796, -4.686], [-1.552, 4.48, -4.687], [-3.106, 1.794, -4.676], [0.0, 1.793, -2.781], [-1.553, 4.483, -2.781], [-3.106, 1.793, -2.781], [-3.106, 0.0, -2.193], [0.0, 0.0, -2.193], [-1.553, 2.69, -2.193], [-3.106, 0.0, -0.294], [0.0, 0.0, -0.294], [-1.553, 2.69, -0.294], [0.0, 1.793, 0.294], [-1.553, 4.483, 0.294], [-3.106, 1.793, 0.294], [0.0, 1.793, 2.193], [-1.553, 4.483, 2.193], [-3.106, 1.793, 2.193], [-3.106, 0.0, 2.781], [0.0, 0.0, 2.781], [-1.553, 2.69, 2.781], [-3.106, 0.001, 4.685], [0.0, 0.001, 4.68], [-1.553, 2.691, 4.685], [-0.0, 1.791, 5.271], [-1.551, 4.486, 5.27], [-3.107, 1.796, 5.27], [-4.659, -0.904, 7.175], [-1.55, -0.891, 7.173], [-3.108, 1.8, 7.174], [-1.548, 2.694, 7.75], [-3.11, 0.004, 7.747], [-4.659, 2.686, 7.774], [-1.535, 2.696, 9.645], [-3.122, 0.006, 9.638], [-4.66, 2.67, 9.704], [-1.58, -0.903, 10.279], [-3.081, 1.785, 10.271], [0.002, 1.778, 10.268], [-1.708, 1.389, 12.674], [-3.004, -1.277, 12.661], [-4.688, 1.494, 13.932], [-2.356, 2.843, 15.041], [-2.371, 0.135, 15.064], [-4.695, -1.203, 15.844], [-3.242, 1.489, 17.337], [-1.483, 4.176, 17.351], [-4.683, -1.202, 18.787], [-2.361, 0.144, 19.699], [-2.36, 2.825, 19.7], [-4.693, 1.493, 20.589]]}}, {"contact_face": "(101)", "contact_strains_percent": [4.2, -0.8], "area_angstrom2": 58.5, "formula": "Al63N63Sb23V12", "electron_barrier_eV": 1.98, "hole_barrier_eV": 3.63, "interface_energy_J_per_m2": 2.02, "rough_electron_barrier_at_the_opposite_face_eV": 2.98, "k_mesh": [6, 4, 1], "largest_force_eV_per_angstrom": 0.102, "relaxation_settled": true, "thickest_mixed_layer_angstrom": 0.0, "contact_atoms": 35, "contact_atoms_over_3.6_angstrom_from_the_semiconductors": 23, "structure_from_the_learned_potential": {"lattice_angstrom": [[0.0, 5.38, 0.0], [-10.871, -2.69, 0.0], [0.424, -1.716, 35.643]], "species": ["Sb", "Sb", "V", "V", "Sb", "Sb", "Sb", "Sb", "V", "Sb", "V", "V", "N", "N", "N", "N", "N", "N", "N", "Al", "Al", "Al", "Al", "Al", "Al", "Al", "N", "N", "N", "N", "N", "N", "N", "Al", "Al", "Al", "Al", "Al", "Al", "Al", "N", "N", "N", "N", "N", "N", "N", "Al", "Al", "Al", "Al", "Al", "Al", "Al", "N", "N", "N", "N", "N", "N", "N", "Al", "Al", "Al", "Al", "Al", "Al", "Al", "N", "N", "N", "N", "N", "N", "N", "Al", "Al", "Al", "Al", "Al", "Al", "Al", "N", "N", "N", "N", "N", "N", "N", "Al", "Al", "Al", "Al", "Al", "Al", "Al", "N", "N", "N", "N", "N", "N", "N", "Al", "Al", "Al", "Al", "Al", "Al", "Al", "N", "N", "N", "N", "N", "N", "N", "Al", "Al", "Al", "Al", "Al", "Al", "Al", "N", "N", "N", "N", "N", "N", "N", "Al", "Al", "Al", "Al", "Al", "Al", "Al", "Sb", "Sb", "Sb", "Sb", "V", "Sb", "Sb", "V", "V", "Sb", "Sb", "Sb", "Sb", "V", "V", "Sb", "Sb", "Sb", "Sb", "V", "V", "Sb", "Sb"], "cartesian_positions_angstrom": [[-8.497, 1.218, -14.875], [-3.037, -0.084, -14.387], [-7.506, -1.365, -14.37], [-2.408, 2.594, -14.202], [-5.155, 2.731, -13.882], [-10.896, -1.322, -13.742], [-0.414, 4.277, -12.341], [-6.215, 0.14, -12.341], [-8.994, 0.07, -12.407], [-8.19, 2.65, -12.204], [-3.737, 1.317, -12.121], [-3.033, 3.533, -11.959], [-3.143, 0.03, -10.414], [-4.537, 2.649, -10.373], [-9.289, -0.006, -10.357], [-1.636, 2.755, -10.278], [-0.026, 5.333, -10.257], [-6.215, -0.021, -10.178], [-7.738, 2.694, -10.126], [-0.039, 1.798, -9.814], [-4.635, -0.932, -9.694], [-6.132, 1.816, -9.672], [-1.587, 4.52, -9.636], [-9.348, 1.763, -9.631], [-7.79, -0.88, -9.613], [-3.06, 1.775, -9.584], [-0.007, 1.802, -7.861], [-4.651, -0.915, -7.802], [-6.182, 1.8, -7.786], [-9.326, 1.787, -7.761], [-1.575, 4.492, -7.764], [-7.774, -0.884, -7.749], [-3.102, 1.769, -7.737], [-0.009, 0.018, -7.195], [-1.54, 2.689, -7.181], [-6.206, 0.001, -7.178], [-7.76, 2.686, -7.176], [-9.34, -0.004, -7.167], [-4.65, 2.687, -7.148], [-3.115, -0.016, -7.137], [-9.327, -0.006, -5.279], [-6.206, -0.0, -5.289], [-7.762, 2.683, -5.284], [-3.113, -0.004, -5.262], [-4.657, 2.692, -5.27], [-0.004, 0.006, -5.297], [-1.547, 2.688, -5.289], [-0.003, 1.79, -4.671], [-7.764, -0.898, -4.684], [-9.323, 1.793, -4.684], [-4.664, -0.897, -4.665], [-6.211, 1.79, -4.674], [-1.55, 4.482, -4.678], [-3.101, 1.795, -4.674], [0.0, 1.793, -2.781], [-7.765, -0.897, -2.781], [-9.318, 1.793, -2.781], [-4.659, -0.897, -2.781], [-6.212, 1.793, -2.781], [-1.553, 4.483, -2.781], [-3.106, 1.793, -2.781], [-9.318, 0.0, -2.193], [-6.212, 0.0, -2.193], [-7.765, 2.69, -2.193], [-3.106, 0.0, -2.193], [-4.659, 2.69, -2.193], [0.0, 0.0, -2.193], [-1.553, 2.69, -2.193], [-9.318, 0.0, -0.294], [-6.212, 0.0, -0.294], [-7.765, 2.69, -0.294], [-3.106, 0.0, -0.294], [-4.659, 2.69, -0.294], [0.0, 0.0, -0.294], [-1.553, 2.69, -0.294], [0.0, 1.793, 0.294], [-7.765, -0.897, 0.294], [-9.318, 1.793, 0.294], [-4.659, -0.897, 0.294], [-6.212, 1.793, 0.294], [-1.553, 4.483, 0.294], [-3.106, 1.793, 0.294], [0.0, 1.793, 2.193], [-7.765, -0.897, 2.193], [-9.318, 1.793, 2.193], [-4.659, -0.897, 2.193], [-6.212, 1.793, 2.193], [-1.553, 4.483, 2.193], [-3.106, 1.793, 2.193], [-9.318, 0.0, 2.781], [-6.212, 0.0, 2.781], [-7.765, 2.69, 2.781], [-3.106, 0.0, 2.781], [-4.659, 2.69, 2.781], [0.0, 0.0, 2.781], [-1.553, 2.69, 2.781], [-9.316, -0.001, 4.704], [-6.213, 0.005, 4.696], [-7.763, 2.691, 4.694], [-3.106, -0.001, 4.698], [-4.668, 2.692, 4.692], [0.002, -0.004, 4.69], [-1.552, 2.693, 4.685], [-0.006, 1.788, 5.251], [-7.758, -0.899, 5.264], [-9.315, 1.798, 5.26], [-4.664, -0.895, 5.261], [-6.215, 1.795, 5.27], [-1.55, 4.481, 5.258], [-3.108, 1.801, 5.244], [-3.107, 1.816, 7.147], [-0.01, 1.779, 7.166], [-1.548, 4.48, 7.185], [-4.667, -0.891, 7.185], [-9.31, 1.805, 7.187], [-7.754, -0.904, 7.193], [-6.216, 1.796, 7.204], [-3.106, 0.03, 7.692], [-9.326, -0.004, 7.685], [-1.555, 2.681, 7.732], [-4.649, 2.692, 7.741], [0.002, 5.376, 7.741], [-6.212, 0.005, 7.754], [-7.764, 2.691, 7.769], [-3.102, 0.069, 9.583], [-9.342, -0.02, 9.57], [-4.641, 2.7, 9.667], [-1.537, 2.685, 9.677], [-0.006, 5.36, 9.721], [-6.215, 0.011, 9.724], [-7.768, 2.685, 9.758], [-1.607, 4.485, 10.153], [-4.625, -0.874, 10.181], [0.012, 1.786, 10.237], [-7.796, -0.873, 10.241], [-6.178, 1.816, 10.257], [-9.332, 1.739, 10.256], [-3.094, 1.817, 10.363], [-3.306, 4.599, 12.534], [-8.773, 0.219, 12.544], [-5.377, 1.93, 13.08], [-10.939, -1.759, 13.144], [-2.635, 1.978, 13.188], [-6.164, -0.534, 14.596], [-0.764, 3.549, 14.577], [-3.785, 3.349, 15.069], [-9.187, -0.546, 15.144], [-2.955, 0.651, 15.488], [-8.441, 2.104, 15.377], [-5.765, 2.11, 16.719], [-0.265, 0.741, 16.756], [-10.349, 0.765, 17.139], [-4.888, -0.545, 17.179], [-7.8, -0.647, 17.506], [-2.386, 3.363, 17.546], [-8.598, 2.237, 18.85], [-3.135, 0.869, 18.881], [-0.663, 4.859, 19.296], [-6.062, 0.85, 19.263], [-10.772, -0.497, 19.652], [-5.197, 3.565, 19.673]]}, "structure_relaxed_in_r2scan": {"lattice_angstrom": [[0.0, 5.38, 0.0], [-10.871, -2.69, 0.0], [0.405, -2.006, 35.614]], "species": ["Sb", "Sb", "V", "V", "Sb", "Sb", "Sb", "Sb", "V", "Sb", "V", "V", "N", "N", "N", "N", "N", "N", "N", "Al", "Al", "Al", "Al", "Al", "Al", "Al", "N", "N", "N", "N", "N", "N", "N", "Al", "Al", "Al", "Al", "Al", "Al", "Al", "N", "N", "N", "N", "N", "N", "N", "Al", "Al", "Al", "Al", "Al", "Al", "Al", "N", "N", "N", "N", "N", "N", "N", "Al", "Al", "Al", "Al", "Al", "Al", "Al", "N", "N", "N", "N", "N", "N", "N", "Al", "Al", "Al", "Al", "Al", "Al", "Al", "N", "N", "N", "N", "N", "N", "N", "Al", "Al", "Al", "Al", "Al", "Al", "Al", "N", "N", "N", "N", "N", "N", "N", "Al", "Al", "Al", "Al", "Al", "Al", "Al", "N", "N", "N", "N", "N", "N", "N", "Al", "Al", "Al", "Al", "Al", "Al", "Al", "N", "N", "N", "N", "N", "N", "N", "Al", "Al", "Al", "Al", "Al", "Al", "Al", "Sb", "Sb", "Sb", "Sb", "V", "Sb", "Sb", "V", "V", "Sb", "Sb", "Sb", "Sb", "V", "V", "Sb", "Sb", "Sb", "Sb", "V", "V", "Sb", "Sb"], "cartesian_positions_angstrom": [[-8.497, 1.285, -14.813], [-3.096, 0.056, -14.461], [-7.525, -1.302, -14.251], [-2.309, 2.74, -14.31], [-5.11, 2.713, -13.826], [-10.883, -1.323, -13.769], [-0.547, 4.159, -12.542], [-6.05, 0.044, -12.336], [-9.003, 0.059, -12.372], [-8.242, 2.629, -12.163], [-3.68, 1.21, -12.089], [-3.205, 3.856, -12.039], [-3.153, 0.017, -10.368], [-4.541, 2.675, -10.337], [-9.279, -0.008, -10.322], [-1.619, 2.736, -10.243], [-0.007, 5.371, -10.133], [-6.218, -0.024, -10.147], [-7.733, 2.696, -10.088], [-0.025, 1.802, -9.782], [-4.647, -0.928, -9.655], [-6.132, 1.815, -9.678], [-1.555, 4.513, -9.67], [-9.358, 1.768, -9.626], [-7.791, -0.881, -9.6], [-3.056, 1.799, -9.59], [0.003, 1.822, -7.8], [-4.653, -0.911, -7.759], [-6.178, 1.797, -7.764], [-9.308, 1.781, -7.728], [-1.588, 4.49, -7.752], [-7.77, -0.887, -7.717], [-3.104, 1.772, -7.722], [-0.008, 0.018, -7.227], [-1.538, 2.696, -7.182], [-6.206, 0.004, -7.17], [-7.755, 2.683, -7.178], [-9.333, -0.001, -7.153], [-4.648, 2.686, -7.147], [-3.11, -0.013, -7.139], [-9.32, -0.004, -5.255], [-6.206, 0.004, -5.267], [-7.758, 2.685, -5.27], [-3.111, -0.002, -5.25], [-4.655, 2.691, -5.257], [-0.001, 0.006, -5.292], [-1.552, 2.693, -5.271], [-0.002, 1.79, -4.685], [-7.763, -0.899, -4.688], [-9.322, 1.796, -4.694], [-4.661, -0.896, -4.673], [-6.211, 1.794, -4.678], [-1.545, 4.486, -4.689], [-3.099, 1.795, -4.68], [0.0, 1.793, -2.781], [-7.765, -0.897, -2.781], [-9.318, 1.793, -2.781], [-4.659, -0.897, -2.781], [-6.212, 1.793, -2.781], [-1.553, 4.483, -2.781], [-3.106, 1.793, -2.781], [-9.318, 0.0, -2.193], [-6.212, 0.0, -2.193], [-7.765, 2.69, -2.193], [-3.106, 0.0, -2.193], [-4.659, 2.69, -2.193], [0.0, 0.0, -2.193], [-1.553, 2.69, -2.193], [-9.318, 0.0, -0.294], [-6.212, 0.0, -0.294], [-7.765, 2.69, -0.294], [-3.106, 0.0, -0.294], [-4.659, 2.69, -0.294], [0.0, 0.0, -0.294], [-1.553, 2.69, -0.294], [0.0, 1.793, 0.294], [-7.765, -0.897, 0.294], [-9.318, 1.793, 0.294], [-4.659, -0.897, 0.294], [-6.212, 1.793, 0.294], [-1.553, 4.483, 0.294], [-3.106, 1.793, 0.294], [0.0, 1.793, 2.193], [-7.765, -0.897, 2.193], [-9.318, 1.793, 2.193], [-4.659, -0.897, 2.193], [-6.212, 1.793, 2.193], [-1.553, 4.483, 2.193], [-3.106, 1.793, 2.193], [-9.318, 0.0, 2.781], [-6.212, 0.0, 2.781], [-7.765, 2.69, 2.781], [-3.106, 0.0, 2.781], [-4.659, 2.69, 2.781], [0.0, 0.0, 2.781], [-1.553, 2.69, 2.781], [-9.315, -0.0, 4.695], [-6.211, 0.002, 4.685], [-7.76, 2.688, 4.682], [-3.103, 0.001, 4.69], [-4.663, 2.693, 4.686], [0.001, -0.003, 4.679], [-1.553, 2.692, 4.678], [-0.008, 1.787, 5.26], [-7.755, -0.902, 5.268], [-9.315, 1.803, 5.267], [-4.66, -0.894, 5.273], [-6.211, 1.792, 5.278], [-1.548, 4.481, 5.272], [-3.105, 1.801, 5.263], [-3.099, 1.812, 7.157], [-0.014, 1.777, 7.157], [-1.543, 4.481, 7.184], [-4.661, -0.891, 7.18], [-9.315, 1.808, 7.175], [-7.747, -0.909, 7.174], [-6.214, 1.793, 7.192], [-3.102, 0.025, 7.731], [-9.324, -0.008, 7.683], [-1.548, 2.684, 7.774], [-4.647, 2.688, 7.765], [0.002, 5.379, 7.778], [-6.211, 0.002, 7.774], [-7.762, 2.686, 7.786], [-3.102, 0.053, 9.602], [-9.333, -0.017, 9.528], [-4.648, 2.69, 9.656], [-1.519, 2.69, 9.69], [-0.004, 5.367, 9.736], [-6.22, 0.005, 9.714], [-7.767, 2.679, 9.741], [-1.609, 4.484, 10.204], [-4.632, -0.891, 10.199], [0.038, 1.806, 10.291], [-7.812, -0.876, 10.246], [-6.177, 1.808, 10.285], [-9.326, 1.722, 10.262], [-3.087, 1.819, 10.423], [-3.439, 4.538, 12.555], [-8.914, 0.14, 12.497], [-5.468, 1.848, 13.079], [-11.079, -1.85, 13.197], [-2.761, 1.944, 13.169], [-6.286, -0.644, 14.582], [-0.914, 3.463, 14.576], [-3.859, 3.247, 15.044], [-9.262, -0.649, 15.116], [-2.991, 0.543, 15.449], [-8.556, 1.991, 15.421], [-5.844, 1.956, 16.685], [-0.362, 0.632, 16.779], [-10.419, 0.629, 17.122], [-4.975, -0.692, 17.14], [-7.895, -0.78, 17.499], [-2.47, 3.232, 17.536], [-8.635, 2.083, 18.844], [-3.239, 0.746, 18.861], [-0.736, 4.721, 19.256], [-6.102, 0.637, 19.215], [-10.816, -0.653, 19.694], [-5.268, 3.348, 19.67]]}}, {"contact_face": "(112)", "contact_strains_percent": [0.3, -0.7], "area_angstrom2": 50.1, "formula": "Al54N54Sb19V10", "electron_barrier_eV": 1.86, "hole_barrier_eV": 3.75, "interface_energy_J_per_m2": 2.18, "rough_electron_barrier_at_the_opposite_face_eV": 2.98, "k_mesh": [6, 4, 1], "largest_force_eV_per_angstrom": 0.07, "relaxation_settled": true, "thickest_mixed_layer_angstrom": 0.0, "contact_atoms": 29, "contact_atoms_over_3.6_angstrom_from_the_semiconductors": 18, "structure_from_the_learned_potential": {"lattice_angstrom": [[0.0, 5.38, 0.0], [-9.318, 0.0, 0.0], [-0.117, 1.149, 35.209]], "species": ["V", "V", "Sb", "Sb", "Sb", "Sb", "V", "V", "Sb", "Sb", "V", "N", "N", "N", "N", "N", "N", "Al", "Al", "Al", "Al", "Al", "Al", "N", "N", "N", "N", "N", "N", "Al", "Al", "Al", "Al", "Al", "Al", "N", "N", "N", "N", "N", "N", "Al", "Al", "Al", "Al", "Al", "Al", "N", "N", "N", "N", "N", "N", "Al", "Al", "Al", "Al", "Al", "Al", "N", "N", "N", "N", "N", "N", "Al", "Al", "Al", "Al", "Al", "Al", "N", "N", "N", "N", "N", "N", "Al", "Al", "Al", "Al", "Al", "Al", "N", "N", "N", "N", "N", "N", "Al", "Al", "Al", "Al", "Al", "Al", "N", "N", "N", "N", "N", "N", "Al", "Al", "Al", "Al", "Al", "Al", "N", "N", "N", "N", "N", "N", "Al", "Al", "Al", "Al", "Al", "Al", "Sb", "Sb", "Sb", "Sb", "V", "Sb", "V", "V", "Sb", "Sb", "Sb", "Sb", "Sb", "Sb", "V", "V", "Sb", "Sb"], "cartesian_positions_angstrom": [[-5.468, 4.093, -14.87], [-0.79, 4.12, -14.93], [-4.575, 1.439, -14.698], [-1.674, 1.453, -14.702], [-7.79, 2.708, -13.981], [-3.118, 4.248, -13.13], [-0.918, 2.711, -12.44], [-5.347, 2.722, -12.456], [-6.264, 0.088, -12.288], [-9.306, 0.075, -12.288], [-3.121, 1.527, -12.015], [-1.587, 2.644, -10.441], [-4.623, 2.644, -10.445], [-3.108, 0.114, -10.29], [-7.76, 2.672, -10.22], [-6.221, 5.348, -10.151], [-9.312, 5.349, -10.146], [-1.607, 4.486, -9.732], [-4.609, 4.483, -9.736], [-6.229, 1.804, -9.667], [-9.295, 1.804, -9.669], [-7.766, 4.405, -9.611], [-3.106, 1.824, -9.549], [-1.572, 4.466, -7.821], [-4.642, 4.465, -7.824], [-6.187, 1.796, -7.774], [-0.024, 1.797, -7.775], [-7.764, 4.481, -7.733], [-3.106, 1.816, -7.725], [-0.013, 5.375, -7.187], [-6.199, 5.375, -7.186], [-7.765, 2.678, -7.178], [-3.107, 5.368, -7.178], [-4.669, 2.704, -7.141], [-1.543, 2.704, -7.141], [-6.204, 5.377, -5.287], [-7.765, 2.68, -5.281], [-3.106, 5.377, -5.287], [-4.66, 2.694, -5.264], [-0.009, -0.002, -5.288], [-1.552, 2.694, -5.264], [-7.765, 4.48, -4.69], [0.002, 1.789, -4.676], [-4.659, 4.487, -4.67], [-6.214, 1.789, -4.676], [-1.553, 4.486, -4.671], [-3.106, 1.792, -4.675], [-7.765, 4.483, -2.781], [0.0, 1.793, -2.781], [-4.659, 4.483, -2.781], [-6.212, 1.793, -2.781], [-1.553, 4.483, -2.781], [-3.106, 1.793, -2.781], [-6.212, 5.38, -2.193], [-7.765, 2.69, -2.193], [-3.106, 5.38, -2.193], [-4.659, 2.69, -2.193], [0.0, 0.0, -2.193], [-1.553, 2.69, -2.193], [-6.212, 5.38, -0.294], [-7.765, 2.69, -0.294], [-3.106, 5.38, -0.294], [-4.659, 2.69, -0.294], [0.0, 0.0, -0.294], [-1.553, 2.69, -0.294], [-7.765, 4.483, 0.294], [0.0, 1.793, 0.294], [-4.659, 4.483, 0.294], [-6.212, 1.793, 0.294], [-1.553, 4.483, 0.294], [-3.106, 1.793, 0.294], [-7.765, 4.483, 2.193], [0.0, 1.793, 2.193], [-4.659, 4.483, 2.193], [-6.212, 1.793, 2.193], [-1.553, 4.483, 2.193], [-3.106, 1.793, 2.193], [-6.212, 5.38, 2.781], [-7.765, 2.69, 2.781], [-3.106, 5.38, 2.781], [-4.659, 2.69, 2.781], [0.0, 0.0, 2.781], [-1.553, 2.69, 2.781], [-6.219, 5.382, 4.696], [-7.765, 2.691, 4.704], [-3.107, 5.379, 4.704], [-4.666, 2.688, 4.691], [0.008, 0.004, 4.692], [-1.547, 2.685, 4.688], [-7.766, 4.483, 5.273], [0.003, 1.791, 5.27], [-4.673, 4.48, 5.248], [-6.217, 1.792, 5.269], [-1.538, 4.479, 5.24], [-3.107, 1.805, 5.244], [-1.526, 4.476, 7.146], [-3.107, 1.816, 7.162], [-4.679, 4.477, 7.168], [0.001, 1.79, 7.205], [-6.215, 1.792, 7.205], [-7.765, 4.484, 7.207], [-3.094, 5.375, 7.618], [-1.552, 2.701, 7.73], [-4.662, 2.692, 7.73], [-6.216, -0.0, 7.757], [-7.767, 2.693, 7.764], [-0.003, 5.375, 7.762], [-3.082, 5.364, 9.478], [-1.571, 2.703, 9.69], [-7.77, 2.69, 9.714], [-0.009, -0.003, 9.715], [-4.648, 2.692, 9.714], [-6.199, 0.001, 9.716], [-3.098, 1.732, 10.14], [-4.601, 4.514, 10.162], [-0.024, 1.802, 10.243], [-6.207, 1.802, 10.273], [-7.766, 4.484, 10.315], [-1.59, 4.504, 10.266], [-3.244, 0.038, 12.475], [-0.128, 1.66, 13.02], [-7.672, 4.426, 13.062], [-6.473, 1.786, 13.077], [-1.023, 4.19, 13.505], [-3.263, 2.651, 13.955], [-0.999, 2.746, 15.566], [-5.527, 2.576, 15.659], [-4.783, 5.337, 15.623], [-1.787, 5.448, 15.713], [-7.94, 1.589, 16.217], [-3.232, 2.751, 17.262], [-0.03, 4.026, 17.885], [-6.455, 4.053, 17.895], [-5.581, 1.35, 18.014], [-0.899, 1.313, 18.085], [-3.269, -0.129, 18.787], [-7.89, 1.354, 19.679]]}, "structure_relaxed_in_r2scan": {"lattice_angstrom": [[0.0, 5.38, 0.0], [-9.318, 0.0, 0.0], [-0.107, 1.263, 35.228]], "species": ["V", "V", "Sb", "Sb", "Sb", "Sb", "V", "V", "Sb", "Sb", "V", "N", "N", "N", "N", "N", "N", "Al", "Al", "Al", "Al", "Al", "Al", "N", "N", "N", "N", "N", "N", "Al", "Al", "Al", "Al", "Al", "Al", "N", "N", "N", "N", "N", "N", "Al", "Al", "Al", "Al", "Al", "Al", "N", "N", "N", "N", "N", "N", "Al", "Al", "Al", "Al", "Al", "Al", "N", "N", "N", "N", "N", "N", "Al", "Al", "Al", "Al", "Al", "Al", "N", "N", "N", "N", "N", "N", "Al", "Al", "Al", "Al", "Al", "Al", "N", "N", "N", "N", "N", "N", "Al", "Al", "Al", "Al", "Al", "Al", "N", "N", "N", "N", "N", "N", "Al", "Al", "Al", "Al", "Al", "Al", "N", "N", "N", "N", "N", "N", "Al", "Al", "Al", "Al", "Al", "Al", "Sb", "Sb", "Sb", "Sb", "V", "Sb", "V", "V", "Sb", "Sb", "Sb", "Sb", "Sb", "Sb", "V", "V", "Sb", "Sb"], "cartesian_positions_angstrom": [[-5.45, 4.093, -14.853], [-0.787, 4.095, -14.903], [-4.57, 1.393, -14.707], [-1.654, 1.382, -14.706], [-7.779, 2.725, -13.986], [-3.098, 4.235, -13.11], [-0.881, 2.719, -12.475], [-5.323, 2.705, -12.465], [-6.262, 0.103, -12.284], [-9.294, 0.087, -12.27], [-3.118, 1.542, -11.983], [-1.591, 2.655, -10.399], [-4.619, 2.655, -10.404], [-3.107, 0.124, -10.251], [-7.764, 2.673, -10.169], [-6.221, 5.35, -10.124], [-9.31, 5.356, -10.111], [-1.604, 4.484, -9.735], [-4.608, 4.486, -9.736], [-6.224, 1.804, -9.668], [-9.306, 1.807, -9.665], [-7.766, 4.414, -9.608], [-3.102, 1.831, -9.53], [-1.569, 4.467, -7.795], [-4.644, 4.467, -7.797], [-6.184, 1.798, -7.752], [-0.027, 1.8, -7.749], [-7.764, 4.484, -7.71], [-3.106, 1.816, -7.693], [-0.014, 5.378, -7.192], [-6.198, 5.377, -7.19], [-7.764, 2.68, -7.188], [-3.106, 5.366, -7.182], [-4.669, 2.706, -7.14], [-1.543, 2.707, -7.138], [-6.202, 5.378, -5.276], [-7.764, 2.681, -5.273], [-3.106, 5.38, -5.276], [-4.661, 2.696, -5.251], [-0.009, -0.002, -5.276], [-1.551, 2.696, -5.25], [-7.765, 4.481, -4.701], [0.004, 1.789, -4.685], [-4.658, 4.488, -4.678], [-6.215, 1.79, -4.685], [-1.554, 4.488, -4.678], [-3.106, 1.794, -4.684], [-7.765, 4.483, -2.781], [0.0, 1.793, -2.781], [-4.659, 4.483, -2.781], [-6.212, 1.793, -2.781], [-1.553, 4.483, -2.781], [-3.106, 1.793, -2.781], [-6.212, 5.38, -2.193], [-7.765, 2.69, -2.193], [-3.106, 5.38, -2.193], [-4.659, 2.69, -2.193], [0.0, 0.0, -2.193], [-1.553, 2.69, -2.193], [-6.212, 5.38, -0.294], [-7.765, 2.69, -0.294], [-3.106, 5.38, -0.294], [-4.659, 2.69, -0.294], [0.0, 0.0, -0.294], [-1.553, 2.69, -0.294], [-7.765, 4.483, 0.294], [0.0, 1.793, 0.294], [-4.659, 4.483, 0.294], [-6.212, 1.793, 0.294], [-1.553, 4.483, 0.294], [-3.106, 1.793, 0.294], [-7.765, 4.483, 2.193], [0.0, 1.793, 2.193], [-4.659, 4.483, 2.193], [-6.212, 1.793, 2.193], [-1.553, 4.483, 2.193], [-3.106, 1.793, 2.193], [-6.212, 5.38, 2.781], [-7.765, 2.69, 2.781], [-3.106, 5.38, 2.781], [-4.659, 2.69, 2.781], [0.0, 0.0, 2.781], [-1.553, 2.69, 2.781], [-6.218, 5.382, 4.687], [-7.764, 2.69, 4.695], [-3.108, 5.376, 4.692], [-4.666, 2.685, 4.679], [0.009, 0.002, 4.682], [-1.548, 2.684, 4.677], [-7.764, 4.482, 5.283], [0.003, 1.791, 5.278], [-4.674, 4.475, 5.258], [-6.214, 1.791, 5.282], [-1.538, 4.477, 5.248], [-3.107, 1.802, 5.253], [-1.525, 4.472, 7.136], [-3.109, 1.809, 7.15], [-4.684, 4.47, 7.158], [0.002, 1.79, 7.19], [-6.213, 1.791, 7.2], [-7.764, 4.482, 7.198], [-3.098, 5.367, 7.638], [-1.555, 2.694, 7.752], [-4.657, 2.687, 7.772], [-6.215, -0.002, 7.786], [-7.767, 2.69, 7.791], [-0.003, 5.376, 7.779], [-3.085, 5.349, 9.473], [-1.565, 2.693, 9.673], [-7.769, 2.694, 9.71], [-0.014, 0.003, 9.704], [-4.645, 2.688, 9.72], [-6.201, -0.002, 9.718], [-3.086, 1.712, 10.208], [-4.597, 4.516, 10.196], [-0.021, 1.805, 10.278], [-6.21, 1.801, 10.323], [-7.776, 4.488, 10.333], [-1.592, 4.493, 10.271], [-3.235, 0.168, 12.448], [-0.133, 1.677, 13.032], [-7.714, 4.432, 13.096], [-6.457, 1.796, 13.069], [-1.06, 4.185, 13.472], [-3.236, 2.646, 14.078], [-0.967, 2.674, 15.683], [-5.5, 2.574, 15.717], [-4.782, 5.331, 15.701], [-1.781, 5.396, 15.72], [-7.898, 1.43, 16.267], [-3.227, 2.764, 17.312], [-0.007, 4.048, 17.962], [-6.451, 4.063, 17.956], [-5.551, 1.382, 18.038], [-0.892, 1.362, 18.033], [-3.24, -0.131, 18.864], [-7.885, 1.443, 19.736]]}}], "run_times": ["structure search with the learned potential PET-MAD, 4 runs (72 to 161 atoms): 412 to 706 s each on 16 vCPUs (AMD EPYC, Intel Xeon).", "r²SCAN relaxation in our DFT code, 3 runs (72 to 161 atoms): 124 to 932 s each on 16 vCPUs (AMD EPYC).", "r²SCAN single point in our DFT code (72 atoms): 171 s on 16 vCPUs (AMD EPYC).", "r²SCAN single point in our DFT code, 2 runs (137 to 161 atoms): 205 to 262 s each on 16 vCPUs (AMD EPYC, Intel Xeon)."]}